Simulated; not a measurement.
{"formula": "Li4SmEr3Se8", "space_group": "R-3m", "property": "effective masses", "method": {"name": "r²SCAN without spin–orbit coupling or phonons, as the bare bands' conductivity masses, averaged over each edge's carriers at 300 K", "program": "Our DFT code and BoltzTraP2 26.3.1", "known_error": "We have no test with 4f electrons in the core, and in our tests against HSE06 with spin–orbit coupling, r²SCAN's mean masses were 8% off for the electrons of 12 semiconductors and 13% off for the holes of nine, which were mostly too light."}, "notes": ["A carrier's mass is the harmonic mean over directions.", "The distance to the next band is the least at one k-point, among the states within 0.1 eV of the edge.", "Real 4f levels, which are left out, can lie within the gap, and then take the place of a band edge.", "The calculated cell is nearly 4 copies of a smaller one. That folds the bands, so the next band can be the same one, brought from another wavevector.", "The remaining notes are on the crystal's structure and ground state.", "Sm and Er are calculated as trivalent, with their 4f electrons held in the core, so those moments and levels are left out. Their PAW files are pslibrary's, regenerated with an added f projector that was set by agreement with VASP.", "Sm's empty 4f level may really lie below the conduction band, and narrow the gap.", "The gap in r²SCAN is typically 20 to 30% too narrow, by our tests."], "structure": {"cell": {"a": 8.101, "c": 19.458}, "sites": [["Li", "3a", 0, 0, 0], ["Li", "9e", 0.5, 0, 0], ["Sm", "3b", 0, 0, 0.5], ["Er", "9d", 0.5, 0, 0.5], ["Se", "6c", 0, 0, 0.2495], ["Se", "18h", 0.1633, 0.8367, 0.0828]], "relaxed_in": "r²SCAN", "starting_structure": "a calculated one from the Alexandria database"}, "values": {"electron_mass_mₑ": 0.48, "electron_masses_by_direction_mₑ": {"in the ab plane": 0.44, "along c": 0.6}, "electron_density_of_states_mass_mₑ": 0.95, "effective_density_of_conduction_states_at_300_K_per_cm3": 2.3e+19, "distance_to_the_next_conduction_band_eV": 0.0, "hole_mass_mₑ": 0.77, "hole_masses_by_direction_mₑ": {"in the ab plane": 1.8, "along c": 0.36}, "hole_density_of_states_mass_mₑ": 2.2, "effective_density_of_valence_states_at_300_K_per_cm3": 8e+19, "distance_to_the_next_valence_band_eV": 0.02}, "ground_state": {"method": "r²SCAN", "program": "our DFT code", "energy_above_hull_meV_per_atom": 3, "magnetic_order_without_4f_moments": "none"}, "notes_on_the_results": {"notes": ["Two bands meet at the conduction bottom, to within 5 meV."]}, "run_times": {"this_property": ["Our DFT code, r²SCAN single point with band energies, 3 runs (16 atoms, 3×3×3 k-mesh): from 10 s (bands at 1 k-point) to 28 s (bands at 32 k-points) on 4 vCPUs (Intel Xeon), summing to 59 s.", "Our DFT code, r²SCAN single point with band energies, 4 runs (16 atoms, 3×3×3 k-mesh): from 15 s (bands at 116 k-points) to 35 s (bands at 320 k-points) on 16 vCPUs (Intel Xeon), summing to 1.8 min.", "BoltzTraP2, band interpolation and Boltzmann transport (16 atoms, 6 bands, 372 irreducible k-points): 20 s on 4 vCPUs (AMD EPYC).", "Together these used 34 vCPU-minutes."]}}